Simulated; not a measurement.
{"formula": "CaPdAu2", "space_group": "P4/mmm", "property": "band gap", "method": {"name": "HSE06, without phonons or spin–orbit coupling", "program": "dft", "known_error": "In our tests HSE06 closed several narrow gaps, of up to 0.3 eV, and an optical one of 0.75 eV. A zero can also be false where the real crystal has a lower symmetry."}, "caution": "The crystal's structure or ground state is in some doubt; see the notes after the results.", "values": {"band_gap_eV": 0.0, "band_gap_with_spin_orbit_eV": null}, "structure": {"cell": {"a": 4.19, "c": 4.201}, "sites": [["Ca", "1a", 0, 0, 0], ["Pd", "1c", 0.5, 0.5, 0], ["Au", "2e", 0, 0.5, 0.5]], "relaxed_in": "r²SCAN", "starting_structure": "a calculated one from the Alexandria database"}, "ground_state": {"method": "r²SCAN", "program": "dft", "energy_above_hull_meV_per_atom": 43, "band_gap_eV": 0.0, "band_gap_with_spin_orbit_eV": 0.0, "magnetic_order": "none"}, "notes_on_the_results": {"notes": ["HSE06 with spin–orbit coupling wasn't run, since so plain a metal would have no gap with it either.", "The remaining notes are on the crystal's structure and ground state.", "Another structure of this formula, one from Alexandria in space group R-3m, lies 16 meV per atom below the crystal."]}, "run_times": {"this_property": ["HSE06 single point with band energies (4 atoms, 250 k-points, bands at 4 k-points): 13 s on 16 vCPUs (AMD EPYC)."]}}